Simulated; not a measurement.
{"formula": "Ba5Rh2O9", "space_group": "P321", "property": "electric field gradients and quadrupole couplings", "method": {"name": "r²SCAN", "program": "dft", "known_error": "In our tests on 74 crystals, none a known magnet or with a U, 83 quadrupole couplings lay typically 10% from the measured ones, but small ones can be far off, and in four salts with nearly degenerate d orbitals Fe's Mössbauer splittings were mostly 1.6 to 3 times too large."}, "notes": ["The gradients are for atoms at rest. Vzz is the tensor's principal value of largest size. A coupling is the size of eQVzz/h, for the isotope's tabulated quadrupole moment Q (Stone, IAEA, INDC(NDS)-0833, 2021). A site's number counts its element's sites in the structure's order.", "The gradients are those of the magnetic state, whose order, uneven filling of the orbitals or slight distortion can give a site a gradient or an asymmetry that the structure's symmetry forbids. Where it makes a site's atoms differ, the largest is given. An NQR line leaves out the hyperfine field of that order, which would split it.", "The remaining notes are on the crystal's structure and ground state.", "Without a U, r²SCAN can turn an insulating oxide or halide with moments into a metal.", "r²SCAN can give a metal moments that are too large, or that the real one lacks, and can choose the wrong order."], "caution": "The crystal's structure or ground state is in some doubt; see the notes after the results.", "structure": {"cell": {"a": 10.146, "c": 8.842}, "sites": [["Ba", "1a", 0, 0, 0], ["Ba", "2d", "1/3", "2/3", 0.2456], ["Ba", "3e", 0.6334, 0, 0], ["Ba", "3f", 0.673, 0, 0.5], ["Ba", "6g", 0.0331, 0.3362, 0.7375], ["Rh", "2c", 0, 0, 0.3527], ["Rh", "2d", "1/3", "2/3", 0.597], ["Rh", "2d", "1/3", "2/3", 0.8938], ["O", "3f", 0.1522, 0, 0.5], ["O", "6g", 0.0089, 0.8368, 0.2255], ["O", "6g", 0.1687, 0.6497, 0.745], ["O", "6g", 0.1777, 0.4924, 0.0221], ["O", "6g", 0.1784, 0.4996, 0.4714]], "relaxed_in": "r²SCAN", "starting_structure": "a guess, made by putting other elements into another crystal's structure, and relaxing or resizing it with learned potentials"}, "values": {"sites": {"Ba1": {"Vzz_1e21_V_per_m2": -37.9, "asymmetry": 0.0, "isotope": "137Ba", "quadrupole_coupling_size_MHz": 216, "highest_NQR_line_MHz": 108}, "Ba2": {"Vzz_1e21_V_per_m2": -42.4, "asymmetry": 0.0, "isotope": "137Ba", "quadrupole_coupling_size_MHz": 242, "highest_NQR_line_MHz": 121}, "Ba3": {"Vzz_1e21_V_per_m2": -14.4, "asymmetry": 0.66, "isotope": "137Ba", "quadrupole_coupling_size_MHz": 82.1, "highest_NQR_line_MHz": 44.0}, "Ba4": {"Vzz_1e21_V_per_m2": 9.22, "asymmetry": 0.56, "isotope": "137Ba", "quadrupole_coupling_size_MHz": 52.6, "highest_NQR_line_MHz": 27.7}, "Ba5": {"Vzz_1e21_V_per_m2": -9.0, "asymmetry": 0.7, "isotope": "137Ba", "quadrupole_coupling_size_MHz": 51.4, "highest_NQR_line_MHz": 27.7}, "Rh1": {"Vzz_1e21_V_per_m2": 6.9, "asymmetry": 0.0}, "Rh2": {"Vzz_1e21_V_per_m2": 4.71, "asymmetry": 0.0}, "Rh3": {"Vzz_1e21_V_per_m2": 5.82, "asymmetry": 0.0}, "O1": {"Vzz_1e21_V_per_m2": -8.19, "asymmetry": 0.15, "Vzz_axis": "at right angles to c", "isotope": "17O", "quadrupole_coupling_size_MHz": 5.07, "highest_NQR_line_MHz": 1.51}, "O2": {"Vzz_1e21_V_per_m2": 9.1, "asymmetry": 0.05, "Vzz_axis": "towards a neighbouring Rh", "isotope": "17O", "quadrupole_coupling_size_MHz": 5.63, "highest_NQR_line_MHz": 1.69}, "O3": {"Vzz_1e21_V_per_m2": -7.66, "asymmetry": 0.12, "Vzz_axis": "at right angles to c", "isotope": "17O", "quadrupole_coupling_size_MHz": 4.74, "highest_NQR_line_MHz": 1.42}, "O4": {"Vzz_1e21_V_per_m2": 10.1, "asymmetry": 0.08, "Vzz_axis": "towards a neighbouring Rh", "isotope": "17O", "quadrupole_coupling_size_MHz": 6.26, "highest_NQR_line_MHz": 1.88}, "O5": {"Vzz_1e21_V_per_m2": 9.52, "asymmetry": 0.13, "Vzz_axis": "towards a neighbouring Rh", "isotope": "17O", "quadrupole_coupling_size_MHz": 5.9, "highest_NQR_line_MHz": 1.76}}}, "ground_state": {"method": "r²SCAN", "program": "dft", "energy_above_hull_meV_per_atom": 0, "magnetic_order": "ferromagnetic", "kind_of_order_is_decided_in_this_method": false}, "notes_on_the_results": {"notes": ["By Löwdin's projections, O2's p orbital along the axis of Vzz holds 1.50 electrons, and the two across it 1.71 each on average; O4's p orbital along the axis of Vzz holds 1.48 electrons, and the two across it 1.72 each on average; O5's p orbital along the axis of Vzz holds 1.48 electrons, and the two across it 1.71 each on average. These counts move charge from anions to cations, so they compare only between sites with like neighbours, and to about 0.03 electron. In our tests such counts followed large changes of a gradient, but not always those of about 10%.", "At Ba1, Ba2, Ba3, Ba4, Ba5, Rh1, Rh2 and Rh3, a coarser mesh of k-points may change the gradient by up to a quarter, or by 0.04 × 10²¹ V/m² where it is small.", "The remaining notes are on the crystal's structure and ground state.", "The magnetic order is undecided, since the lowest states are too close to rank with confidence.", "The Rh ions lie on a symmetry axis and, by a rough count from the net moment, may have their d level partly filled. Uniform strains that split it led to no clearly lower state, but no run started from a Jahn–Teller distortion that alternates from ion to ion. So r²SCAN could have missed a gap that needs such a distortion, or an order of the orbitals or charges.", "The ground state's Fermi level lies about 0.5 eV below a gap of about 1.7 eV, with 6 holes between them for every 48 atoms.", "The ground state leaves out spin–orbit coupling, which is strong on Rh, and can change or remove the moments, and with them the order and any gap."]}, "run_times": {"this_property": ["r²SCAN single point with electric field gradients, 2 runs (48 atoms, spin-polarised): 2.4 min (80 k-points) and 4.1 min (150 k-points) on 16 vCPUs (AMD EPYC).", "r²SCAN single point (48 atoms, 144 k-points, spin-polarised): 5.4 min on 16 vCPUs (AMD EPYC).", "Together these used 3.2 vCPU-hours."]}}